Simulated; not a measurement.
{"formula": "Ag3GeO4", "space_group": "P-43n", "property": "optical response and colour of a metal", "method": {"name": "r²SCAN", "program": "dft", "known_error": "In our tests on 21 metals, its reflectance near 633 nm missed the measured one by 4 percentage points in the median, but by 19 to 28 in copper, TiN and AuAl₂, and in an earlier test by 38 in VN."}, "notes": ["The spectrum is that of independent particles, without local fields or spin–orbit coupling. The free electrons' damping isn't calculated, but taken as 0.1 eV. The transitions between bands are smeared by 0.1 eV, and their lifetimes, which would smooth peaks and dips, are left out.", "A reflectance is a flat surface's at normal incidence, and the colour is that of its mirror reflection in daylight. They and ε are means over polarisations. The film is free-standing and has that mean ε, and the sunlight is AM1.5G. The sphere is far smaller than the wavelength, and a value for a range is a mean over photon energy. The dip is the lowest clear local minimum from 390 to 750 nm, and its place is only rough.", "r²SCAN puts the filled d bands of Ag too high, so any transitions from them begin too low, in a true metal by some tenths of an eV. These are the figures of the magnetic order that is given, and can change much with that order. The plasma energy and colour can be far off if the moments are false.", "The lowest plasmon is taken as the first energy at which ε₁ rises through zero with an ε₂ under 2, or under 5 if that zero is sharp. The strongest peak of energy loss can lie far higher.", "The remaining notes are on the crystal's structure and ground state.", "Without a U, r²SCAN can turn an insulating oxide or halide with moments into a metal.", "r²SCAN can give a metal moments that are too large, or that the real one lacks, and can choose the wrong order."], "caution": "The crystal's structure or ground state is in some doubt; see the notes after the results.", "structure": {"cell": {"a": 6.029}, "sites": [["Ag", "6c", 0.25, 0.5, 0], ["Ge", "2a", 0, 0, 0], ["O", "8e", 0.1696, 0.1696, 0.1696]], "relaxed_in": "r²SCAN", "starting_structure": "a calculated one, made by putting other elements into a structure from the Materials Project or the Crystallography Open Database and relaxing it with the learned potential PET-OMat"}, "values": {"unscreened_plasma_energy_of_free_electrons_eV": 0.95, "lowest_plasmon_eV": 1.01, "interband_onset_eV": null, "width_of_clear_window_above_plasmon_eV": 0.41, "reflectance_percent": {"450 nm": 14, "550 nm": 13, "633 nm": 14, "650 nm": 14}, "permittivity_at_633_nm": {"ε1": 3.5, "ε2": 2.4}, "dip_in_reflectance": {"wavelength_nm": 570, "reflectance_percent": 12}, "interband_ε2": {"0.5 eV": 17, "0.75 eV": 2.4, "1 eV": 0.47, "1.25 eV": 0.91, "1.5 eV": 1.3, "2 eV": 2.3, "3 eV": 1.6, "5 eV": 2.4}, "colour_CIELAB": {"L*": 43, "a*": 2, "b*": -2, "C*": 3}, "sunlight_absorbed_by_an_opaque_piece_percent": 79, "daylight_through_a_10_nm_film_percent": 80, "absorption_of_a_small_sphere_in_water_um2_per_um3": {"400 to 700 nm": 8.6, "700 to 1350 nm": 4.7}, "mean_interband_ε2_from_800_to_2500_nm": 2.6}, "ground_state": {"method": "r²SCAN", "program": "dft", "energy_above_hull_meV_per_atom": 21, "magnetic_order": "ferromagnetic"}, "notes_on_the_results": {"notes": ["With the transitions between bands, the lowest plasmon lies at 1.01 eV, where the mean ε₁ rises through zero and ε₂, with the free electrons' part, is 0.55.", "Up to 8 eV, the mean ε₂ of the transitions between bands has local peaks of 3.1 at 1.8 eV, 3.1 at 3.8 eV and 5.4 at 6.4 eV. It is already over 1 at 0.3 eV, the lowest energy that is looked at, so no onset is given. But it falls under 1 higher up. Counting only energies below 5 eV, it stays there longest from 0.87 eV, and that stretch ends at 1.41 eV. It stays under 1 from the plasmon up to 1.41 eV, which is a clear window of 0.41 eV.", "Between 0.5 and 5 eV, a small sphere of it in water absorbs with its most prominent peak at 0.85 eV, where its cross-section for each volume is 70 μm² per μm³ and ε is −3.4 + 1.3i. The sphere's plasmon needs ε₁ near −3.5 and a small ε₂.", "The remaining notes are on the crystal's structure and ground state.", "The Ag ions lie on a symmetry axis and, by a rough count from the net moment, may have their d level partly filled, and no run started from a Jahn–Teller distortion that alternates from ion to ion. So r²SCAN could have missed a gap that needs such a distortion, or an order of the orbitals or charges."]}, "run_times": {"this_property": ["r²SCAN single point with independent-particle optics (16 atoms, 500 k-points, 165 bands, k·p interpolation between the k-points, spin-polarised): 44 s on 16 vCPUs (AMD EPYC)."]}}